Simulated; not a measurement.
{"formula": "YAm3N4", "space_group": "Cmmm", "property": "band gap", "method": {"name": "HSE06, without phonons or spin–orbit coupling", "program": "dft"}, "notes": ["HSE06 exaggerates a metal's splitting of the spins, and can make a half-metal of one that really has no such gap, or no moments.", "The calculation keeps the crystal's symmetry, so it could miss a gap that needs orbitals or charges to order, or atoms to pair.", "The remaining notes are on the crystal's structure and ground state.", "Nearly all the compounds of Am from which the hull is built are copies of like elements' compounds, so a missing competing phase is likelier than usual.", "A partly filled 5f shell has several states in r²SCAN, and a calculation can end in one that is up to 0.1 eV per atom above the lowest, with another gap and another ranking of the magnetic orders. In our tests, r²SCAN's volumes for metals with moments on americium ran from 4 to 15% too large. In our tests against measurement, r²SCAN bound trivalent americium too weakly, by about 0.8 eV for each Am atom, and tetravalent by 0.4. So it can make americium divalent where it really isn't.", "The ground state's moments on americium are the spins alone, without the orbital moments that spin–orbit coupling brings. In trivalent americium, the usual kind, the orbital moment cancels the spin, so americium may really have no moment.", "DFT can miss strong correlation in the 5f bands of americium, so the real states at the Fermi level may be quite different.", "r²SCAN can give a metal moments that are too large, or that the real one lacks, and can choose the wrong order."], "caution": "Some of these results are doubtful; see the notes after them.", "values": {"band_gap_eV": 0.0, "gap_of_one_spin_eV": 1.86}, "structure": {"cell": {"a": 7.034, "b": 9.94, "c": 3.516}, "sites": [["Y", "2a", 0, 0, 0], ["Am", "2b", 0.5, 0, 0], ["Am", "4f", 0.25, 0.25, 0.5], ["N", "4h", 0.2482, 0, 0.5], ["N", "4i", 0, 0.2489, 0]], "relaxed_in": "r²SCAN", "starting_structure": "a guess, made by putting other elements into another crystal's structure, with its cell estimated from like compounds, by learned potentials and a fit to DFT's volumes"}, "ground_state": {"method": "r²SCAN", "program": "dft", "energy_above_hull_meV_per_atom": 15, "band_gap_eV": 0.0, "band_gap_with_spin_orbit_eV": 0.0, "magnetic_order": "ferromagnetic"}, "notes_on_the_results": {"notes": ["It is a half-metal in HSE06: the minority spin has a gap of 1.86 eV, with the Fermi level about 1.7 eV above the gap's lower edge.", "In r²SCAN it is a half-metal too.", "The remaining notes are on the crystal's structure and ground state.", "Spin–orbit coupling takes the ground state's density of states at the Fermi level from 0.66 to 0.90 per eV per atom. So large a change may come from a sharp peak, and is then unreliable."], "on_the_method": {"known_error": "In our tests HSE06 and r²SCAN disagreed on which magnets are half-metals, as on Co₂MnSi and Co₂FeSi, and we have no test of one spin's gap against measurement."}}, "run_times": {"this_property": ["HSE06 single point with band energies, 3 runs (8 atoms, 128 k-points, bands at 5 k-points, spin-polarised): 3.4 to 7.3 min each on 16 vCPUs (AMD EPYC), summing to 17 min.", "PBEsol+U single point, 3 runs (8 atoms, 16 k-points, spin-polarised): 4 to 62 s each on 4 vCPUs, summing to 71 s.", "PBEsol+U search for the lowest filling of the orbitals (8 atoms, 16 k-points, spin-polarised, light settings): 46 s on 4 vCPUs (AMD EPYC).", "HSE06 single point with band energies, with its SCF unconverged, 2 runs (8 atoms, 128 k-points, bands at 5 k-points, spin-polarised): 2.0 to 3.1 min each on 16 vCPUs (Intel Xeon).", "Together these used 6.1 vCPU-hours."]}}